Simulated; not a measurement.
{"formula": "Ca4AsPO", "space_group": "I4mm", "property": "point defect", "of": {"defect": "F on O's site"}, "method": {"name": "r²SCAN supercell at one k-point, searched from several starting structures in PBEsol, corrected for its size, and set against HSE06's band edges", "program": "VASP 6.6.1, with our DFT code for the band edges and the permittivity, and pydefect 0.10.1 for the correction"}, "notes": ["Charges from +1 to −1 were calculated, in a supercell of 49 atoms whose images lie 10.1 Å apart. There, at one mean-value k-point, away from Γ, VASP relaxed ten defect structures with PBEsol, and then, with r²SCAN, the best at each charge that the defect held. A relaxation stops, often at its first step in the second functional, once it is predicted to gain under 4 meV more in the first or 8 meV in the second, and that gain is counted. One that runs out of steps may have up to 50 meV left. The size correction (after Kumagai and Oba) uses a static permittivity of 21 to 24 by axis.", "Only the nearest neighbours are listed, so longer bonds may be left out.", "The remaining notes are on the crystal's structure and ground state.", "The gap in r²SCAN is typically 20 to 30% too narrow, by our tests."], "caution": "Some of these results are doubtful; see the notes after them.", "values": {"host_band_gap_eV": 2.03, "stable_charges": [1, 0], "transition_levels": [{"charges": "+1/0", "above_valence_band_eV": 2.02, "below_conduction_band_eV": 0.01, "kind": "shallow donor"}], "formation_energy_with_fermi_level_at_valence_band_top_eV": {"+1": -1.22, "0": 0.8}, "formation_energy_with_fermi_level_in_mid_gap_eV": -0.21, "growth_for_these_energies": {"favours_the_defect": "most", "chemical_potentials_from_elements_at_0_K_eV": {"F": -6.37, "O": -6.59}, "in_equilibrium_with": ["elemental Ca", "solid Ca₄P₂O from the Materials Project", "solid CaF₂ from the Materials Project", "solid Ca₅P₃ (structure by analogy)"]}}, "structure": {"cell": {"a": 4.508, "c": 15.245}, "sites": [["Ca", "2a", 0, 0, 0], ["Ca", "2a", 0, 0, 0.3455], ["Ca", "4b", 0, 0.5, 0.1679], ["As", "2a", 0, 0, 0.8071], ["P", "2a", 0, 0, 0.5342], ["O", "2a", 0, 0, 0.164]], "relaxed_in": "r²SCAN", "starting_structure": "a calculated one from the Alexandria database"}, "ground_state": {"method": "r²SCAN", "program": "our DFT code", "energy_above_hull_meV_per_atom": 1, "magnetic_order": "none"}, "notes_on_the_results": {"notes": ["Aligned by the mean electrostatic potential, HSE06's valence-band top lies 0.26 eV below r²SCAN's, and its conduction-band bottom 0.14 eV above r²SCAN's, whose gap is 1.63 eV with the supercell's settings. Unless it is said below, a deep level stays put while those edges move, so its depth changes by that edge's shift.", "The level (+1/0) is shallow: no deeper state of its electron was found by a search that began in PBEsol, and a hydrogen-like model with a calculated band mass of 0.32 free-electron masses binds it by under 0.01 eV.", "At a charge of +1, it has 5 Ca at 2.31 to 2.57 Å, where O had 5 Ca at 2.26 to 2.50 Å.", "At a charge of −1 the extra electrons spread widely from each of the search's usual starting structures that settled in PBEsol, whose conduction band lies too low. So four distorted starting structures were relaxed again at a k-point where that band lies 0.49 eV higher. None gave a settled structure with those electrons localised in the gap. A DX centre isn't ruled out.", "F₂ and O₂ are taken as no richer than at 1000 K and 1 bar, and all else is at 0 K. With the Fermi level less than 1.22 eV above the valence-band top its energy is below zero, so it would form until it had pushed the Fermi level back."], "on_the_method": {"known_error": "Twenty donors' levels were 0.15 eV from measured ones on average, but the seven deeper than 0.1 eV were 0.4 off and the worst 1.4; formation energies were 0.5 eV off for Schottky and Frenkel pairs, nearly all in halides, and a like calculation of neutral oxygen vacancies was 0.8 eV off."}}, "run_times": {"this_property": ["Our DFT code, r²SCAN single point (7 atoms, 75 k-points): 5 s on 4 vCPUs (Intel Xeon).", "Our DFT code, HSE06 single point with band energies (7 atoms, 75 k-points, bands at 1 k-point): 16 s on 16 vCPUs (AMD EPYC).", "Our DFT code, r²SCAN single point with band energies (7 atoms, 147 k-points, bands at 4 k-points): 6 s on 4 vCPUs (Intel Xeon).", "Our DFT code, r²SCAN DFPT Γ-point phonons, permittivity and Born charges with their ground state (7 atoms, 100 k-points, 600-point k-mesh for the density and further k-points of its own for the field's response): 45 s on 16 vCPUs (Intel Xeon).", "pydefect, finite-size charge corrections, 9 runs: 2 to 4 s each on 4 vCPUs, summing to 26 s.", "Its runs, timed or not, include those on the perfect crystal, and any on an element, but not those behind its hull of competing phases."]}}